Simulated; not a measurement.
{"material": "amorphous Si₇₃P₂₇ oxide", "family": "silicate glasses and oxynitrides", "design": {"base": "Si", "second": "P", "second_percent": 27, "third": null, "third_percent": 0, "fourth": null, "fourth_percent": 0, "nitrogen": 0}, "nominal_atomic_percent": {"O": 68.1, "P": 8.61, "Si": 23.29}, "method": "One cell of this glass, which learned potentials quenched from the melt and DFT then relaxed. One cell's values scatter about the glass's. Springs kept the hot anions from pairing. So fast a quench leaves more disorder than a real glass has, and the composition may really crystallise or unmix. VASP then calculated the cells in r²SCAN+rVV10 at one k-point, without spin. A cell counts as relaxed if no force is over 0.15 eV/Å. A learned potential proposes how the ions follow a strain or a field, and directions in which it slides are pinned. That can leave one cell's modulus a fifth too high. The moduli are Voigt's averages, an upper bound. Neighbours are counted within 1.32 times the cation's usual distance to its three nearest anions, and their means are over the cations. The mean bond length averages each kind of bond's median. The formation energy is from the elements' crystals and molecules, whose runs had their own cutoff and k-meshes, with no correction. The electrons' responses are plain r²SCAN's. The spectrum is of independent electrons on a finer mesh, with the empty bands raised by HSE06's shift. Tauc's line is fitted where α is 30,000 to 200,000 per cm, and no gap is given where it ends well below the cells' lowest transitions. The index is at 633 nm, from ε∞ in a finite field, with that spectrum's dispersion.", "check_against_measurements": {"summary": "Against measurements on dense films and bulk glasses of oxides and oxynitrides, this method's mean error, and its root-mean-square error in a change, were: density 1% low and 5% (45 cases); Young's modulus 18% low and 21% (29 cases); index 1% high and 3% (34 cases); dielectric constant κ 3% low and 37% (76 cases); Tauc gap 13% low and 23% (31 cases, and 1 with no value). Over amorphous materials of all sorts, they were 1% high and 2% for 50 bond lengths, and 1% high and 13% for 53 coordination numbers. No formation energy or thermal conductivity was compared.", "properties": {"density": {"bar": "met", "least_change_taken_as_resolved": "12%"}, "Young's modulus": {"bar": "missed, with an error in a change of 21% (23% among films), against a bar of 11% and 64% for predicting no change", "least_change_taken_as_resolved": "26%"}, "refractive index": {"bar": "missed, with an error in a change of 4.1% among films, against a bar of 3.5% and 19% for predicting no change", "least_change_taken_as_resolved": "7%"}, "dielectric constant κ": {"bar": "missed, with an error in a change of 37% (45% among films), against a bar of 15% and 90% for predicting no change", "least_change_taken_as_resolved": "57%"}, "Tauc gap": {"bar": "missed, with an error in a change of 23%, against a bar of 9% and 39% for predicting no change", "least_change_taken_as_resolved": "26%"}, "mean bond length": {"bar": "missed, with an error in a change of 2.7% among films, against a bar of 2% and 22% for predicting no change", "least_change_taken_as_resolved": "4%"}, "mean coordination number": {"bar": "missed, with an error in a change of 13% (15% among films), against a bar of 10% and 69% for predicting no change", "least_change_taken_as_resolved": "17%"}}}, "atoms_in_the_cell": {"O": 66, "P": 8, "Si": 23}, "density_g_per_cm3": 2.259, "youngs_modulus_gpa": 49.515, "mean_coordination": 4.032, "mean_bond_length_angstrom": 1.608, "formation_energy_ev_per_atom": -2.744, "static_dielectric_constant": 3.856, "refractive_index": 1.467, "tauc_gap_ev": 7.782, "bulk_modulus_gpa": 27.348, "shear_modulus_gpa": 20.662, "electronic_dielectric_constant": 2.13, "hse06_gap_between_levels_at_gamma_ev": 6.271, "failures": [], "structure_from_the_learned_potential": {"cubic_cell_side_angstrom": 11.269, "positions_angstrom": {"O": [[8.782, 8.476, 9.889], [3.483, 9.497, 6.923], [1.664, 2.395, 5.623], [7.235, 1.098, 6.83], [10.816, 1.277, 3.549], [1.813, 10.44, 0.529], [0.135, 1.606, 7.704], [8.905, 1.492, 10.618], [6.613, 1.749, 9.26], [0.396, 10.335, 7.982], [8.538, 0.447, 1.662], [6.134, 0.798, 0.723], [3.858, 3.711, 1.645], [6.56, 2.17, 3.04], [9.159, 10.038, 6.783], [3.812, 5.357, 3.83], [6.19, 6.13, 8.007], [9.214, 6.125, 6.389], [4.188, 6.799, 9.559], [1.011, 0.569, 9.83], [10.965, 7.209, 10.706], [11.035, 8.298, 6.447], [3.779, 1.388, 11.092], [10.915, 6.592, 4.455], [1.892, 4.941, 5.576], [6.496, 10.293, 2.7], [4.073, 5.963, 0.778], [7.996, 3.615, 6.14], [9.026, 10.891, 4.317], [2.982, 7.412, 5.342], [9.459, 8.429, 1.291], [4.479, 4.079, 10.414], [6.854, 9.874, 5.316], [7.204, 9.852, 0.156], [7.421, 10.594, 8.849], [6.726, 5.786, 5.592], [4.321, 2.795, 4.067], [4.377, 5.47, 6.386], [4.295, 1.056, 2.324], [10.97, 4.725, 10.95], [8.903, 2.522, 8.247], [8.808, 5.037, 4.073], [2.438, 0.463, 7.821], [1.904, 3.658, 3.423], [6.112, 4.504, 1.055], [11.003, 0.788, 0.806], [10.807, 9.808, 10.652], [0.253, 5.764, 8.67], [10.814, 5.125, 2.27], [5.258, 0.552, 4.519], [3.354, 9.96, 9.551], [6.703, 6.25, 10.549], [11.086, 3.977, 4.681], [4.36, 10.372, 0.749], [4.534, 9.344, 4.41], [5.037, 0.05, 7.93], [8.888, 8.257, 4.933], [6.182, 8.465, 9.362], [3.004, 8.196, 0.171], [5.368, 7.752, 6.313], [8.635, 5.346, 0.856], [11.205, 10.878, 5.465], [7.743, 3.865, 10.222], [1.829, 5.953, 10.649], [9.584, 1.565, 5.747], [9.671, 2.981, 1.305]], "P": [[4.628, 4.503, 0.529], [5.676, 6.273, 6.581], [10.225, 0.599, 4.684], [0.325, 5.93, 10.113], [5.249, 1.695, 3.457], [1.304, 3.591, 4.903], [4.591, 0.668, 0.786], [0.934, 0.557, 8.289]], "Si": [[6.547, 0.526, 8.207], [5.819, 10.316, 4.162], [8.45, 9.757, 5.339], [7.446, 9.367, 9.899], [8.247, 5.084, 5.589], [7.18, 10.93, 1.345], [3.192, 5.82, 5.256], [9.539, 1.435, 0.847], [10.025, 4.52, 1.0], [10.786, 9.884, 6.716], [3.486, 3.899, 3.196], [3.22, 6.727, 10.866], [10.408, 5.201, 3.804], [8.052, 2.41, 9.618], [4.028, 8.586, 5.739], [3.6, 10.633, 8.103], [8.463, 2.175, 6.741], [3.104, 9.766, 11.143], [9.949, 8.479, 11.087], [0.466, 11.007, 11.125], [10.046, 7.32, 5.607], [5.791, 6.921, 9.435], [7.324, 4.968, 0.027]]}}, "structure_relaxed_by_dft": {"cubic_cell_side_angstrom": 11.275, "positions_angstrom": {"O": [[8.848, 8.61, 9.886], [3.533, 9.461, 6.909], [1.596, 2.473, 5.766], [7.28, 1.11, 6.8], [10.928, 1.24, 3.612], [1.974, 10.582, 0.557], [0.133, 1.548, 7.756], [9.029, 1.459, 10.621], [6.704, 1.642, 9.27], [0.414, 10.294, 8.069], [8.782, 0.314, 1.65], [6.557, 0.535, 0.881], [3.594, 3.627, 1.528], [6.716, 2.394, 3.082], [9.21, 10.025, 6.837], [3.726, 5.282, 3.678], [5.981, 5.935, 7.99], [9.224, 6.129, 6.424], [4.06, 6.828, 9.579], [1.114, 0.562, 9.84], [10.668, 7.374, 0.122], [11.083, 8.282, 6.47], [4.418, 1.276, 10.869], [10.913, 6.591, 4.471], [1.842, 5.0, 5.472], [6.779, 9.987, 2.707], [3.893, 5.895, 0.737], [8.039, 3.62, 6.177], [9.1, 10.901, 4.379], [3.032, 7.429, 5.207], [8.904, 9.159, 1.245], [4.11, 4.066, 10.3], [6.902, 9.894, 5.368], [6.938, 9.701, 11.225], [7.368, 10.488, 8.684], [6.725, 5.754, 5.617], [4.354, 2.723, 3.936], [4.332, 5.417, 6.215], [4.577, 1.182, 2.119], [10.76, 4.939, 11.006], [8.946, 2.516, 8.265], [8.777, 5.065, 4.1], [2.44, 0.4, 7.793], [1.852, 3.518, 3.458], [5.852, 4.32, 0.899], [11.18, 0.992, 0.811], [10.88, 9.918, 10.889], [11.049, 6.511, 9.005], [10.697, 5.172, 2.278], [5.478, 0.523, 4.288], [3.465, 9.988, 9.565], [6.553, 6.127, 10.522], [11.052, 3.97, 4.674], [4.516, 10.362, 0.799], [4.643, 9.344, 4.383], [5.038, 0.095, 7.835], [8.931, 8.27, 4.957], [6.247, 8.269, 9.125], [3.07, 8.286, 0.231], [5.354, 7.685, 6.319], [8.39, 5.283, 0.964], [11.259, 10.883, 5.55], [7.733, 3.775, 10.275], [1.577, 6.262, 10.765], [9.653, 1.584, 5.768], [9.621, 2.993, 1.319]], "P": [[4.355, 4.413, 0.412], [5.608, 6.196, 6.542], [10.299, 0.592, 4.744], [0.026, 6.305, 10.419], [5.439, 1.749, 3.325], [1.263, 3.594, 4.928], [5.056, 0.574, 0.701], [0.968, 0.514, 8.313]], "Si": [[6.562, 0.499, 8.143], [5.979, 10.247, 4.074], [8.492, 9.766, 5.392], [7.371, 9.281, 9.75], [8.248, 5.088, 5.626], [7.65, 10.405, 1.313], [3.164, 5.828, 5.096], [9.62, 1.428, 0.871], [9.85, 4.553, 1.048], [10.833, 9.859, 6.778], [3.416, 3.777, 3.121], [3.099, 6.812, 10.906], [10.373, 5.206, 3.831], [8.114, 2.339, 9.643], [4.081, 8.586, 5.687], [3.647, 10.62, 8.08], [8.514, 2.177, 6.753], [3.252, 9.854, 11.182], [9.783, 8.775, 11.227], [0.6, 11.135, 11.213], [10.068, 7.32, 5.647], [5.668, 6.807, 9.387], [7.151, 4.847, 0.029]]}}, "run_times": ["melt and quench on the learned potential PET-MAD-S 1.6 (with VASP's single points, to correct its pressure), 6 runs (97 to 104 atoms): 3,441 to 6,828 s each on 4 vCPUs (AMD EPYC, Intel Xeon).", "r²SCAN+rVV10 relaxation in VASP, 6 runs (97 to 104 atoms): 239 to 1,671 s each on 16 vCPUs (AMD EPYC, Intel Xeon).", "r²SCAN response to a field in VASP, 4 runs (97 to 104 atoms): 677 to 2,007 s each on 16 vCPUs (AMD EPYC, Intel Xeon).", "r²SCAN+rVV10 force constants in VASP, 4 runs (97 to 104 atoms): 516 to 667 s each on 16 vCPUs (AMD EPYC, Intel Xeon).", "r²SCAN+rVV10 elastic constants in VASP, 6 runs (97 to 104 atoms): 818 to 1,326 s each on 16 vCPUs (AMD EPYC, Intel Xeon).", "HSE06 levels in VASP, 4 runs (97 to 104 atoms): 138 to 244 s each on 16 vCPUs (AMD EPYC, Intel Xeon).", "r²SCAN optical spectrum in VASP, 4 runs (97 to 104 atoms): 386 to 1,390 s each on 16 vCPUs (AMD EPYC).", "r²SCAN response to a field in VASP (again, by damped steps, as the Born charges had missed their sum rule) (97 atoms): 2,397 s on 16 vCPUs (AMD EPYC)."]}